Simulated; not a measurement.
{"formula": "CsInPu2Cl8", "space_group": "P2/m", "property": "Bader charges", "method": {"name": "r²SCAN+U (U = 1 eV on Pu), with Bader's analysis of the density", "program": "our DFT code", "known_error": "In our tests on over 100 crystals, our DFT code's and VASP's mean charges of an element differed by 0.01 e in the median, and by about 0.3 e at most, in perchlorates, where our DFT code's match a calculation with all the electrons."}, "notes": ["A Bader charge is not an oxidation state: in a salt it's usually smaller, and in an alloy it also counts how the atoms share the space.", "Our own script averages the atoms' charges, and gives any maximum of the density on a bond between two like atoms of a non-metal or metalloid to those atoms.", "The values leave out spin–orbit coupling.", "The remaining notes are on the crystal's structure and ground state.", "With spin–orbit coupling a gap in r²SCAN+U is usually too narrow, so it needn't be nearer the real one than the gap without.", "r²SCAN+U can choose the wrong magnetic order, or give one to a crystal that really has none."], "caution": "The crystal's structure or ground state is in some doubt; see the notes after the results.", "values": {"mean_charges_e": {"Cs": 0.88, "In": 0.84, "Pu": 2.07, "Cl": -0.73}, "mean_basin_volumes_Å3": {"Cs": 38.4, "In": 33.5, "Pu": 21.1, "Cl": 36.2}}, "structure": {"cell": {"a": 6.362, "b": 8.666, "c": 7.852, "beta": 90.45}, "sites": [["Cs", "1a", 0, 0, 0], ["In", "1b", 0, 0.5, 0], ["Pu", "2l", 0.5, 0.2542, 0.5], ["Cl", "2m", 0.2682, 0, 0.6132], ["Cl", "2n", 0.2625, 0.5, 0.6237], ["Cl", "4o", 0.2824, 0.2682, 0.2085]], "relaxed_in": "r²SCAN+U (U = 1 eV on Pu)", "starting_structure": "a calculated one from the Alexandria database"}, "ground_state": {"method": "r²SCAN+U", "program": "our DFT code", "energy_above_hull_meV_per_atom": 73, "magnetic_order": "antiferromagnetic"}, "notes_on_the_results": {"notes": ["The basins leave out 7% of the cell, where the density is under 0.001 electrons per bohr³.", "The remaining notes are on the crystal's structure and ground state.", "The ground state's moments on plutonium are the spins alone, without the orbital moments that spin–orbit coupling brings. The real moments on plutonium, and their order, may be quite different, or they may vanish."]}, "run_times": {"this_property": ["Our DFT code, r²SCAN+U single point with Bader charges (24 atoms, 48 k-points, spin-polarised): 3.9 min on 16 vCPUs (Intel Xeon)."]}}